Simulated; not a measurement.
{"formula": "Zn2P2S6", "space_group": "C2/m", "property": "point defect", "of": {"defect": "S vacancy", "site": ["S", "8j", 0.2474, 0.3345, 0.2474]}, "method": {"name": "r²SCAN+rVV10 supercell at one k-point, searched from several starting structures in PBEsol, corrected for its size, and set against HSE06's band edges", "program": "VASP 6.6.1, with our DFT code for the band edges and the permittivity, and pydefect 0.10.1 for the correction", "known_error": "Seven anion vacancies' levels were 0.6 eV from measured ones on average; formation energies were 0.5 eV off for Schottky and Frenkel pairs, nearly all in halides, and a like calculation of neutral oxygen vacancies was 0.8 eV off."}, "notes": ["The remaining notes are on the crystal's structure and ground state.", "The gap in r²SCAN+rVV10 is typically 20 to 30% too narrow, by our tests."], "caution": "Some of these results are doubtful; see the notes after them.", "structure": {"cell": {"a": 5.946, "b": 10.297, "c": 6.758, "beta": 106.93}, "sites": [["Zn", "4g", 0, 0.1674, 0], ["P", "4i", 0.4434, 0, 0.8303], ["S", "4i", 0.2505, 0, 0.2462], ["S", "8j", 0.2474, 0.3345, 0.2474]], "relaxed_in": "r²SCAN+rVV10", "starting_structure": "a calculated one from the Materials Project"}, "values": {"host_band_gap_eV": 3.18, "stable_charges": [0], "further_charges_may_be_stable": true, "transition_levels": [], "formation_energy_with_fermi_level_at_valence_band_top_eV": {"0": 0.72}, "formation_energy_with_fermi_level_in_mid_gap_eV": 0.72, "growth_for_these_energies": {"favours_the_defect": "most", "chemical_potentials_from_elements_at_0_K_eV": {"S": -0.35}, "in_equilibrium_with": ["elemental P", "solid ZnS from the Materials Project"]}, "opposite_growth": {"chemical_potentials_from_elements_at_0_K_eV": {"S": -0.27}, "in_equilibrium_with": ["solid Zn₃P₂S₈ from the Materials Project", "solid Zn₄(P₂S₆)₃ from the Materials Project"], "adds_to_formation_energy_eV": 0.08}}, "ground_state": {"method": "r²SCAN+rVV10", "program": "our DFT code", "energy_above_hull_meV_per_atom": 0, "magnetic_order": "none"}, "notes_on_the_results": {"notes": ["Charges from +2 to −2 were calculated, in a supercell of 50 atoms whose images lie 10.2 Å apart. There, at one mean-value k-point, away from Γ, VASP relaxed ten defect structures with PBEsol, and then, with r²SCAN+rVV10, the best at each charge that the defect held. A relaxation stops, often at its first step in the second functional, once it is predicted to gain under 4 meV more in the first or 8 meV in the second, and that gain is counted. One that runs out of steps may have up to 50 meV left. The size correction (after Kumagai and Oba) uses a static permittivity of 5.0 to 18.0 by axis. Of two sites it is on the one that is lowest at a charge of 0, by 0.04 eV in PBEsol. Its other charges were started only there, and on another site its levels may differ.", "Aligned by the mean electrostatic potential, HSE06's valence-band top lies 0.43 eV below r²SCAN+rVV10's, and its conduction-band bottom 0.21 eV above r²SCAN+rVV10's, whose gap is 2.54 eV with the supercell's settings. Unless it is said below, a deep level stays put while those edges move, so its depth changes by that edge's shift.", "At a charge of 0, its nearest P (at first 2.03 Å away) moves about 0.2 Å inwards. At a charge of +2, its nearest P (at first 2.03 Å away) moves about 0.4 Å outwards. At a charge of −2, its nearest P (at first 2.03 Å away) moves about 0.05 Å inwards.", "The following capture's numbers are only for information, and aren't settled, since the energy of one of its two charges isn't. At a charge of +2 the defect can capture an electron from the conduction-band bottom, which frees 2.50 eV. The atoms then move, by 5.9 amu^½ Å in mass-weighted distance, and give 1.17 eV to phonons, so the emission peaks at 1.33 eV. Of that relaxation, 0.12 eV is the correction for the cell's size, mostly for the ions' polarisation beyond it. The motion and its forces are only those within the cell. By the forces that set off that motion, the phonons' mean energy is 32 meV, and so the Huang–Rhys factor is 37. That makes the band 0.45 eV wide at half its height in the cold, and 0.61 eV at 300 K. The two states' parabolas cross 0.38 eV up, which is the classical barrier to capture without light. Any error in HSE06's gap passes into these energies. This capture is at the level (+2/+1), 0.68 eV above the valence-band top and 2.50 eV below the conduction-band bottom. That isn't among the levels above, since the state at a charge of +1 misses being stable by 0.43 eV where it comes nearest. In that state, with one unpaired electron and 62% of the atoms' spin on one P and two S, its nearest P (at first 2.03 Å away) moves about 0.05 Å outwards.", "At a charge of −2, but for the move of the conduction-band bottom to HSE06's, electrons are bound hardly more deeply than in the perfect crystal, if at all, and may lie on the host. So that charge isn't counted. The charge +1 misses being stable by 0.43 eV. But its hole is taken to move with the valence-band top from r²SCAN to HSE06, which adds 0.43 eV, while those at +2 aren't, in much the same structure. So it may be stable, and its energy and levels aren't settled. A separate search, for the crystal's doping limits, found this defect lower, with a formation energy at the valence-band top of 5.42 eV at a charge of −2, 9.01 eV at −3 and 11.88 eV at −4, though perhaps on another site. So a stable charge or a level may be missing or wrong here. Whether a charge more positive than 0 is stable isn't known, since that turns on an energy that this method can't give. Whether a charge more negative than 0 is stable isn't known, since that turns on an energy that this method can't give.", "These numbers aren't settled, and are only for information. With the Fermi level at the valence-band top, the formation energy came out at 0.20 eV at a charge of +2, 0.89 eV at +1, 3.51 eV at −1 and 6.25 eV at −2. Counted from the valence-band top, the runs put the level (+2/0) at 0.26 eV and the level (0/−2) at 2.77 eV.", "HSE06 often makes so wide a gap too narrow, by a few tenths of an eV or, in the widest, by over 2 eV, so levels may lie further from one edge or both than is given, and one just inside the true gap may be missed. The edges' error also passes into the formation energies of charged states, and of those with a shallow or localised carrier."]}, "run_times": {"this_property": ["Our DFT code, r²SCAN single point, 2 runs (10 atoms): 4 s (48 k-points) and 12 s (192 k-points) on 4 vCPUs.", "Our DFT code, r²SCAN single point with band energies, 3 runs (10 atoms, 48 k-points): from 10 s (bands at 54 k-points) to 14 s (bands at 119 k-points) on 4 vCPUs, summing to 37 s.", "Our DFT code, HSE06 single point with band energies (10 atoms, 48 k-points, bands at 6 k-points): 75 s on 16 vCPUs (AMD EPYC).", "Our DFT code, r²SCAN single point with band energies (10 atoms, 100 k-points, bands at 4 k-points): 10 s on 4 vCPUs (AMD EPYC).", "Our DFT code, r²SCAN DFPT Γ-point phonons, permittivity and Born charges with their ground state (10 atoms, 84 k-points, further k-points of its own for the field's response): 5 s on one H100 GPU.", "pydefect, finite-size charge corrections, 14 runs: 2 to 3 s each on 4 vCPUs (AMD EPYC), summing to 38 s.", "Its runs, timed or not, include those on the perfect crystal, and any on an element, but not those behind its hull of competing phases."]}}